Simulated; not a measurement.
{"formula": "Ir3Si4", "space_group": "Pnma", "property": "vacancy", "of": {"defect": "Si vacancy", "site": ["Si", "4c", 0.4503, 0.25, 0.9738], "charge": 0}, "method": {"name": "r²SCAN supercell, relaxed in a fixed cell", "program": "dft", "known_error": "In 25 pure metals the vacancy's energy was 0.3 eV from the measured one on average and up to 1.1 eV off; no alloy or metallic compound was checked, and of magnetic compounds only two oxides, whose O vacancies were 0.3 and 0.9 eV too high."}, "notes": ["It is in a supercell of 112 atoms that repeats every 9.4 Å.", "In the compound the chemical potential of Si is at most its element's, and wherever it is lower, the vacancy costs less by as much.", "An element's sites are numbered in the order in which the structure lists them.", "The values leave out spin–orbit coupling."], "caution": "Some of these results are doubtful; see the notes after them.", "structure": {"cell": {"a": 18.9, "b": 3.7, "c": 5.809}, "sites": [["Ir", "4c", 0.0314, 0.25, 0.1964], ["Ir", "4c", 0.1763, 0.25, 0.0012], ["Ir", "4c", 0.3262, 0.25, 0.107], ["Si", "4c", 0.1436, 0.25, 0.3884], ["Si", "4c", 0.27, 0.25, 0.7175], ["Si", "4c", 0.4092, 0.25, 0.4226], ["Si", "4c", 0.4503, 0.25, 0.9738]], "relaxed_in": "r²SCAN", "starting_structure": "a calculated one from the Materials Project"}, "values": {"formation_energy_with_its_atom_put_in_its_element_eV": 1.36, "the_same_with_no_atom_moved_eV": 3.04, "element_as": "Si (space group Fd-3m)", "change_of_net_moment_muB": 0.0}, "ground_state": {"method": "r²SCAN", "program": "dft", "energy_above_hull_meV_per_atom": 0, "magnetic_order": "none"}, "notes_on_the_results": {"notes": ["Of the sites that DFT relaxed, the cheapest is Si4.", "Relaxing moves the nearest atoms: 4 Ir by 0.18 Å outwards on average; 5 Si by 0.21 Å inwards on average.", "The defect shifts the Fermi level of so small a cell, so the energy can lie 0.5 eV above a lone defect's.", "The final run's finer k-points raised the vacancy's energy by 0.11 eV, which is included. A learned potential (PET-OMat) gave DFT its first guesses, and found no other low minimum by pushing the atoms around this vacancy. Also relaxed: Si1, 0.47 eV higher (its largest move is Si's 0.12 Å). That comparison is only on the relaxation's coarser k-points. Further sites were relaxed only with that potential, which puts Si2 and Si3 higher, though it can misrank them."]}, "run_times": {"this_property": ["Choice of a supercell: 1 s on 16 vCPUs (Intel Xeon).", "The learned potential PET-OMat, relaxations of a supercell with a vacancy (111 atoms, 4 defect positions): 45 s on 16 vCPUs (Intel Xeon).", "r²SCAN relaxation in a fixed cell, 3 runs (16 k-points, 5 steps): from 2.0 min (112 atoms) to 2.2 min (111 atoms) on 16 vCPUs (AMD EPYC), summing to 6.4 min.", "r²SCAN single point, 8 runs: from 32 s (28 atoms, 432 k-points) to 5.7 min (111 atoms, 108 k-points) on 16 vCPUs (AMD EPYC), summing to 20 min.", "r²SCAN single point (28 atoms, 64 k-points): 26 s on 4 vCPUs (AMD EPYC).", "Together these used 7.3 vCPU-hours.", "Its runs, timed or not, include those on the perfect crystal, but not any shared ones behind its element's energy."]}}